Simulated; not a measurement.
{"formula": "SrAlIrO6", "space_group": "P312", "property": "a calculation that gave no result", "of": {"calculation": "the electrons' response", "settings": {"functional": "hse06"}}, "method": {"name": "the electrons' response in HSE06, for the crystal as relaxed in r²SCAN", "program": "dft"}, "notes": ["The remaining notes are on the crystal's structure and ground state.", "Without a U, r²SCAN can turn an insulating oxide or halide with moments into a metal.", "The magnetic orders were compared without spin–orbit coupling, which is strong on Ir, and can change which is lowest.", "r²SCAN can give a metal moments that are too large, or that the real one lacks, and can choose the wrong order."], "caution": "The crystal's structure or ground state is in some doubt; see the notes after the results.", "structure": {"cell": {"a": 5.034, "c": 5.405}, "sites": [["Sr", "1a", 0, 0, 0], ["Al", "1d", "1/3", "2/3", 0.5], ["Ir", "1f", "2/3", "1/3", 0.5], ["O", "6l", 0.0004, 0.3786, 0.6941]], "relaxed_in": "r²SCAN", "starting_structure": "a calculated one from the Alexandria database"}, "ground_state": {"method": "r²SCAN", "program": "dft", "energy_above_hull_meV_per_atom": 65, "magnetic_order": "antiferromagnetic"}, "notes_on_the_results": {"notes": ["The electrons, or their response, did not reach self-consistency.", "The remaining notes are on the crystal's structure and ground state.", "In its magnetic order, a distortion strains the crystal by up to 0.7% and shifts atoms by up to 0.02 Å, which is averaged out in the structure that is given."]}, "run_times": {"this_calculation": ["HSE06 single point (18 atoms, 36 k-points, spin-polarised): 38 s on 16 vCPUs (AMD EPYC).", "HSE06 DFPT permittivity and Born charges with their ground state, stopped by an error, 2 runs (18 atoms, 36 k-points, spin-polarised): 6.9 to 7.7 min each on 32 vCPUs.", "Together these used 7.9 vCPU-hours."]}}